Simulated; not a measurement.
{"formula": "AgBSe2", "space_group": "P-1", "property": "lattice thermal conductivity", "of": {"temperature_K": 600}, "method": {"name": "the phonons' Boltzmann equation with three-phonon, four-phonon and isotope scattering, and wave-like tunnelling between branches, on forces from r²SCAN+rVV10", "program": "The DFT code, phono3py 4.13 and FourPhonon 1.3, with our own scripts for the force constants", "known_error": "In our tests near 300 K, some in PBEsol, crystals that were too anharmonic for this method or had imaginary modes came out at 0.3 to 4 times the measured value."}, "notes": ["The crystal is taken as perfectly ordered, and any mixing of its elements on one kind of site, as in a solid solution, would usually lower the conductivity, and greatly if their masses differ widely.", "An element's sites are numbered in the order in which the structure lists them.", "Wavevectors q are in the reciprocal axes of the conventional cell.", "The remaining notes are on the crystal's structure and ground state.", "r²SCAN+rVV10 puts Cu's and Ag's filled d levels too high, so such a compound's gap is typically 0.6 to 1.1 eV too narrow, and can close."], "caution": "Some of these results are doubtful; see the notes after them.", "values": {"conductivity_W_per_m_K": null}, "structure": {"cell": {"a": 4.411, "b": 7.189, "c": 7.056, "alpha": 59.59, "beta": 85.59, "gamma": 88.16}, "sites": [["Ag", "2i", 0.245, 0.1204, 0.5056], ["B", "2i", 0.1033, 0.5802, 0.6024], ["Se", "2i", 0.1013, 0.7085, 0.2771], ["Se", "2i", 0.2682, 0.6894, 0.7714]], "relaxed_in": "r²SCAN+rVV10", "starting_structure": "a calculated one from the Alexandria database"}, "ground_state": {"method": "r²SCAN+rVV10", "program": "dft", "energy_above_hull_meV_per_atom": 117, "magnetic_order": "none"}, "notes_on_the_results": {"notes": ["The conductivity isn't settled, since at 600 K the calculated widths of its phonons are on average 14.3% of their frequencies, and we trust this perturbation theory only up to 8%. Without four-phonon scattering, whose calculated rates are unsure once they are so high, the mean width would be 8.5%. The fitted force constants give no imaginary phonon.", "Much of the heat would pass by tunnelling between modes, which this method overestimates in a crystal of weakly bound layers, chains or molecules. The solution itself came to 0.42 W/(m K), as a mean over directions. That and the figures below may be far off, and count as no values. In our tests, crystals that were too anharmonic mostly came out at 0.4 to 0.9 times their measured conductivities, but CuI at 4 times. The force constants were fitted to the forces in 178 randomly displaced supercells, with Born charges found by perturbation theory with r²SCAN.", "By direction, the solution came to 0.38 W/(m K) along a, 0.60 along b and 0.40 along c, and its principal values are 0.28, 0.37 and 0.61. The lowest lies 11° from the normal to a and b. The lowest isn't settled, since much of it is tunnelling between modes, which this method overestimates across weakly bound layers or chains.", "The heat capacity is 1.64 MJ/(m³ K). In displacements as large as classical thermal motion's, the cubic forces are 27% of the harmonic ones. The strongest bonds set that figure, which says little of a loosely held atom. Over all the modes, most of which carry little heat, the phonons' widths are on average 14.3% of their frequencies, and would be 8.5% without four-phonon scattering. Four-phonon collisions make 37% of the scattering of those that carry the heat.", "Half of the heat is carried by phonons below 22 cm⁻¹, and nine tenths below 89, in a spectrum that reaches 854 and whose widest gap runs from 351 to 568. Half is carried by free paths of over 7.1 nm, in modes that hold 0.69% of the heat capacity. Half is carried by phonons that are faster than 1.4 km/s, and half by those that live longer than 4.5 ps. These medians follow whichever modes still carry the heat, so more scattering can raise them.", "By frequency, in steps of 20 cm⁻¹ from zero, the shares of the heat are 47, 35, 5, 1, 4 and 2%, with 5% above 120. By branch, counted from the lowest at each wavevector, the first 6 carry 25, 29, 28, 3, 2 and 1%, and the other 18 together 12%.", "These are the 8 modes with the largest shares of the heat on this mesh of 1,215 wavevectors, each with its number of equivalent wavevectors, its frequency, speed and lifetime, and their joint share: branch 3 at q = (0, 1/9, 0), ×2, 17 cm⁻¹, 3.1 km/s, 13 ps, 3.2%; branch 3 at q = (1/15, 0, 0), ×2, 14 cm⁻¹, 2.7 km/s, 14 ps, 2.4%; branch 3 at q = (0, 1/9, 1/9), ×2, 18 cm⁻¹, 3.0 km/s, 7.8 ps, 1.9%; branch 3 at q = (0, 0, 1/9), ×2, 13 cm⁻¹, 2.1 km/s, 15 ps, 1.8%; branch 2 at q = (1/15, 0, 0), ×2, 8 cm⁻¹, 1.7 km/s, 21 ps, 1.4%; branch 3 at q = (1/15, 0, 1/9), ×2, 17 cm⁻¹, 2.4 km/s, 9.9 ps, 1.3%; branch 2 at q = (1/15, −1/9, 0), ×2, 12 cm⁻¹, 1.5 km/s, 25 ps, 1.3%; branch 2 at q = (0, 0, 1/9), ×2, 7 cm⁻¹, 1.3 km/s, 27 ps, 1.3%. The modes nearest Γ also stand for the longer waves that the mesh misses, so their shares, and those of the lowest frequencies, depend on the mesh. The four-phonon rates are sampled at random, so the lifetime and share of a mode that is scattered mostly that way can be far off.", "It would be 41% higher without four-phonon scattering, 1% higher with one isotope of each element, and the same by relaxation times, which treat every collision as resisting the flow. Tunnelling between modes gives 41% of it, or 0.17 W/(m K), which is left out of the shares of the heat above. Our own correction for the longest sound waves, which phono3py's mesh samples poorly, gives 8% of the conductivity. In grains of 100 nm, whose walls scatter every phonon, it is 0.39 W/(m K), or 93% as much. That includes 0.17 W/(m K) of tunnelling, which was calculated again with the walls' scattering added to the modes' widths. Of the heat in those grains, tunnelling aside, half is carried below 24 cm⁻¹ and nine tenths below 93, and the lowest three branches carry 80%. Tunnelling isn't calculated again for the mean values without four-phonon scattering and with one isotope of each element, but is held at 0.17 W/(m K).", "By the fitted force constants, the lowest optical mode at Γ is 46 cm⁻¹, with 78% of its kinetic energy on Ag and 21% on Se (17% on Se2); and the lowest mode of the waves that double the cell, at q = (0, 0, 1/2), is 20 cm⁻¹, moving the atoms mostly along a, with 49% of its kinetic energy on Ag and 47% on Se (28% on Se1 and 19% on Se2). Under 40 cm⁻¹ the fit can be off by tens of cm⁻¹, and can hide a weak instability. A mode can be low because its atoms are heavy, so these shares needn't show which atom is held most loosely.", "At 600 K its phonons are strongly damped. Heat then also shifts their frequencies, which is left out, and can change the value by a third or more.", "A separate calculation of its harmonic spectrum, by frozen waves, found no imaginary mode at its own wavevectors.", "The remaining notes are on the crystal's structure and ground state.", "Another structure of this formula, one built by analogy with a form of CuBSe₂, in space group I-42d, lies 71 meV per atom below the crystal."]}, "run_times": {"this_property": ["Drawing of randomly displaced supercells: 2 s on 4 vCPUs (AMD EPYC).", "r²SCAN+rVV10 single point, 142 runs: from 7 s (32 atoms, 2×2×2 k-mesh) to 18 s (40 atoms, 12 k-points) on 16 vCPUs (AMD EPYC), summing to 28 min.", "r²SCAN+rVV10 single point, 40 runs (24 atoms): from 15 s (2×2×2 k-mesh) to 21 s (12 k-points) on 4 vCPUs (AMD EPYC), summing to 12 min.", "r²SCAN DFPT permittivity and Born charges with their ground state (8 atoms, 140 k-points, further k-points of its own for the field's response): 93 s on 16 vCPUs (AMD EPYC).", "phono3py and FourPhonon, phonon Boltzmann transport with three-phonon scattering and randomly sampled four-phonon processes, after a fit of force constants to given forces (8 atoms, 1,215 three-phonon q-points): 10 min on 16 vCPUs (AMD EPYC).", "Together these used 11 vCPU-hours."]}}